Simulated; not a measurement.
{"property": "core-level binding energies and their shifts (XPS)", "surface": "amorphous HfO₂ with 6.7 OH per nm²", "species": "NMe3 (trimethylamine), adsorbed whole. Its N is bonded to 1 Hf of the surface.", "structure_from": "r²SCAN+rVV10 in our DFT code relaxed it, after a search with a learned potential. It's the lowest structure found in which the adsorbate stays whole, and its reactions, which may lead lower, weren't searched for. In that functional it lies at -1.22 eV from the clean slab and the free adsorbate.", "series": ["Core levels after adsorption of ammonia and the methylamines on amorphous HfO₂ with 6.7 OH per nm², changing the number of methyl groups", "Core levels after adsorption of NMe3 on hydroxylated amorphous oxides, changing the oxide"], "slab": "The slab was cut from a glass that the learned potential PET-MAD-S 1.6 quenched from the melt, and that r²SCAN+rVV10 relaxed to zero stress. Its lower part is held, and carries three split water molecules. That potential placed the water, and annealed the slab, and r²SCAN+rVV10 then chose among several forms. Here its cell has 63 O, 28 Hf, 23 H, 3 C and N in all, on 1.19 nm², which makes 0.84 of the added species per nm². This is one patch of 1.2 nm² of one glass, whose sites differ from each other and from other patches'.", "definition": "A binding energy is the energy that takes one electron out of that atom's core shell, with the other electrons relaxed and the nuclei held, as in the main line of an X-ray photoelectron spectrum (XPS). It counts from the clean face's vacuum level, with the substrate's own lines held where they are on the clean face, as spectra are aligned in practice. A measured spectrum counts from the sample's Fermi level, and so lies several eV lower, so it's the distances between the lines here, the substrate's included, that compare with one. A shift is this line less the other, so that a positive one is a higher binding energy. Its initial-state part is the change in the depth of the shell's Kohn–Sham level without a hole, and its final-state part is the rest, which is negative where the hole is better screened. Satellites, multiplets and vibrations are left out.", "method": "Plane-wave PAW DFT in VASP 6.6.1, in r²SCAN, HSE06 and PBEsol, all on that one structure, with a cutoff of 450 eV, real-space projectors, Gaussian smearing of 0.05 eV, the Γ point, and the Coulomb kernel cut off across the vacuum. The PAW files are O, Hf_sv_GW, H, C and N_GW. Each energy is the difference of two self-consistent total energies, with and without the hole (ΔSCF). The hole is spherical and has no spin, and the rest of the core is frozen. The runs have no spin. The electron leaves the slab. Our own classical correction turns the thin slab, with a hole in every cell, into a thick solid with one hole. It treats the hole as a charge in a layered dielectric (after Komsa and Pasquarello, Phys. Rev. Lett. 110, 095505, 2013), whose permittivity is the slab's own answer to a field in r²SCAN. With a hole the bands' fillings are held, with few or no empty bands, so VASP's warnings of too few bands and of their order are expected. The energy is minimised until a step gains under 3 meV, or for at most 16 steps (twice, if those still gain over 30), in PBEsol from the ground state's orbitals, and then in each other functional from the last one's. That aims at the state which grows out of the ground state, though where the hole pulls an empty level down, electrons can drift into it. Charges are Bader's, from critic2, and count the hole's own. They're only a rough guide to a shift, since a hole makes its atom's basin swell, and the border between two atoms of one element moves easily. So a species' gain of Bader electrons overstates what the hole draws from the slab, most of all where its atom is bonded to the surface. A bond here is a distance within about 0.4 Å of the sum of two covalent radii.", "scale": "The calculation gives only differences, so each functional is made to match one measured line of each element, which no shift depends on: N 1s at 405.52 eV in NH3 gas (as given by Jana and Herbert, 2023); C 1s at 290.84 eV in CH4 gas (as given by Wang and Chong, 2025); Hf 4f7/2 at 14.2 eV from the Fermi level in hafnium (as given by the X-Ray Data Booklet), with HSE06 made to match r²SCAN on HfCl4 gas instead; O 1s at 539.9 eV in H2O gas (as given by Ozaki et al., 2016). ", "known_errors": "Our lab check was on OH, water and small molecules on oxides, half of them on TiO₂. r²SCAN missed 14 measured shifts between two lines of one element in one sample by 0.30 eV on average, or 11% of their mean size (HSE06 by 0.31 eV and PBEsol by 0.29 eV), and by 1.1 at most, and had the right sign in 14 of the 14 of 0.2 eV or more. It missed 4 distances between lines of unlike elements by 0.34 eV on average, or 0.16% (HSE06 by 0.26 eV and PBEsol by 0.53 eV), and by 0.5 at most. That met our own marks. It had no case like this one, with such a species on this sort of substrate, so these values' errors may be larger. A transition metal's own line in a compound is less sure: r²SCAN missed 6 measured shifts of Ti, Cr, Fe and Co between gases by 0.45 eV on average, or 18% (HSE06 by 0.30 eV). The scale of Hf is set in a metallic crystal, and carries over to other materials less well. On such scales r²SCAN's binding energies of gases were off from measurements by -0.1 to +0.1 eV for Sn, -1.2 to -0.3 eV for Ti, -1.1 to -0.3 eV for Cr, +0.3 to +0.4 eV for Fe and +0.2 to +0.9 eV for Co (at most 0.3%), and no other element was tested. A distance between such a line and another element's has that error too, and shifts between like compounds should be surer. On the molecules by which we chose the PAW files, r²SCAN's shifts differed on average from those of all-electron PySCF, whose whole core relaxes, by 0.04 eV for N (1%; 8 molecules; 0.02 eV in the final-state part alone), 0.05 eV for C (1%; 10 molecules; 0.03 eV in the final-state part alone), 0.04 eV for Hf (2%; 3 molecules; 0.25 eV in the final-state part alone) and 0.03 eV for O (2%; 8 molecules; 0.05 eV in the final-state part alone). In tests on a few insulators and semiconductors, a line moved by 0.03 eV on average and 0.16 at most with the holes twice as far apart, at the same coverage (21 holes, in PBEsol); by 0.03 eV on average and 0.10 at most with a thicker slab (9 holes, in PBEsol); by 0.01 eV on average and 0.08 at most with a finer k-mesh (15 holes, in PBEsol); by 0.03 eV on average and 0.13 at most with a cutoff of 600 eV and exact projectors (9 holes, in r²SCAN). Between our thin slabs of one compound, the distance of the substrate's own lines from each other varies by up to about 0.4 eV (0.7 in SrTiO₃). No shift of a surface species from a free molecule was checked against measurements, and such a one also has the error of the face's vacuum level. The lines are for this coverage, and include the field of the species in the other cells. In three PBEsol tests outside metals, a quarter of the coverage moved a line by 0.14 to 0.37 eV, or 14 to 27% of the species' change to the vacuum level. A line also depends on its structure: bonds 0.02 Å shorter moved one molecule's Hf 4f by 0.22 eV.", "substrate": {"about": "Its own lines are of a hole on one atom near the clean slab's middle, which is only 6 Å under its outermost atoms, moved by their initial-state shifts to the mean of that element's atoms there.", "binding_energy_eV": {"Hf 4f7/2": {"r²SCAN": 20.53, "HSE06": 20.5, "PBEsol": 20.19}, "O 1s": {"r²SCAN": 534.35, "HSE06": 534.35, "PBEsol": 534.51}}, "standard_deviation_of_those_atoms'_levels_in_r²SCAN_eV": {"Hf": 0.2, "O": 0.3}, "electronic_permittivity_in_the_slab's_middle_in_r²SCAN": 4.4, "change_of_the_vacuum_level_from_the_clean_face's_in_r²SCAN_eV": -0.39}, "lines": [{"line": "N 1s", "atom": "N1", "which_is": "N in NMe3, bonded to 3 C, and to Hf of the surface", "atoms_like_it_with_itself": 1, "bond_lengths_ang": {"C": [1.47, 1.47, 1.47], "surface Hf": [2.56]}, "height_over_the_clean_face's_outermost_heavy_atom_ang": -1.0, "binding_energy_eV": {"r²SCAN": 404.65, "HSE06": 404.72, "PBEsol": 404.73}, "shifts": [{"from": "free NMe3's N bonded to 3 C", "eV": {"r²SCAN": -0.1, "HSE06": -0.07, "PBEsol": -0.19}, "initial-state_part_in_r²SCAN_eV": 1.39, "final-state_part_in_r²SCAN_eV": -1.49}], "in_r²SCAN": {"bader_charge_without_and_with_the_hole_e": [-1.16, -1.15], "species'_gain_of_bader_electrons_with_the_hole": 0.14, "correction_for_the_hole's_images_already_included_eV": 2.73}}, {"line": "C 1s", "atom": "C2", "which_is": "C in NMe3, bonded to 3 H and N", "atoms_like_it_with_itself": 3, "bond_lengths_ang": {"H": [1.09, 1.09, 1.1], "N": [1.47]}, "height_over_the_clean_face's_outermost_heavy_atom_ang": -1.2, "binding_energy_eV": {"r²SCAN": 290.36, "HSE06": 290.41, "PBEsol": 290.26}, "shifts": [{"from": "free NMe3's C bonded to 3 H and N", "eV": {"r²SCAN": -0.91, "HSE06": -0.88, "PBEsol": -1.02}, "initial-state_part_in_r²SCAN_eV": 0.52, "final-state_part_in_r²SCAN_eV": -1.43}], "in_r²SCAN": {"bader_charge_without_and_with_the_hole_e": [0.3, -0.8], "species'_gain_of_bader_electrons_with_the_hole": 0.12, "correction_for_the_hole's_images_already_included_eV": 2.68}}, {"line": "Hf 4f7/2", "atom": "Hf3", "which_is": "surface Hf bonded to 6 O, and to N of the species", "atoms_like_it_with_itself": 1, "bond_lengths_ang": {"O": [2.02, 2.06, 2.07, 2.12, 2.22, 2.27], "species N": [2.56]}, "height_over_the_clean_face's_outermost_heavy_atom_ang": -3.2, "binding_energy_eV": {"r²SCAN": 20.78, "HSE06": 20.77, "PBEsol": 20.41}, "shifts": [{"from": "the substrate's own line", "eV": {"r²SCAN": 0.25, "HSE06": 0.27, "PBEsol": 0.22}, "initial-state_part_in_r²SCAN_eV": 0.2, "final-state_part_in_r²SCAN_eV": 0.05}], "in_r²SCAN": {"bader_charge_without_and_with_the_hole_e": [2.62, 2.75], "correction_for_the_hole's_images_already_included_eV": 2.41}}], "agreement_of_the_functionals": {"shifts_whose_sign_they_agree_on": 2, "shifts_whose_sign_they_disagree_on": 0, "other_shifts_within_0.1_eV_of_zero_in_one_or_more": 1, "their_mean_span": "0.10 eV, or 25% of the shifts' mean size"}, "clean_face's_top_atoms'_binding_energies_in_r²SCAN_eV": ["Hf bonded to 6 O, 3.3 Å deep: 20.79", "Hf bonded to 7 O, 3.3 Å deep: 20.74"], "structure": {"about": "In Å, with z along the outward normal. The atoms with lines are numbered, and the rest of the species and the slab's nearest atoms follow.", "cell_ang": [[11.045, 0.0, 0.0], [-0.301, 10.819, 0.0], [0.0, 0.0, 24.0]], "atoms": ["N1 0.00 0.00 0.00", "C2 1.20 0.83 -0.16", "Hf3 -0.87 -0.95 -2.21", "C 0.34 -1.19 0.81", "C -1.00 0.80 0.72", "H -0.53 -1.84 0.89", "H 1.15 -1.73 0.32", "H 0.66 -0.89 1.81", "H -1.30 1.64 0.11", "H -0.57 1.17 1.67", "H -1.86 0.18 0.94", "H 2.00 0.25 -0.62", "H 1.55 1.19 0.82", "H 0.96 1.69 -0.79", "O -1.83 -1.46 -3.91", "O 0.04 0.60 -3.20", "O 1.14 -1.44 -2.13", "O -2.45 -1.35 -0.86", "O -2.24 0.79 -2.31", "O -0.57 -3.17 -2.60", "O 3.78 0.12 -2.40", "H -3.94 1.62 1.11", "O -3.92 1.66 0.15", "H -2.59 -2.29 -0.66", "O 2.15 2.04 -3.28", "Hf 1.96 -0.05 -3.51", "O -0.53 3.57 -2.65", "H 3.86 3.08 0.08", "Hf -3.92 0.21 -1.41", "O 2.96 3.93 -1.66", "O -1.92 -4.30 -0.51", "Hf 1.40 4.04 -2.91", "H -3.16 4.03 1.46", "Hf 4.08 2.21 -2.34", "Hf -1.14 -3.21 -4.70", "H -6.05 -1.22 -0.04", "O 4.54 2.47 -0.24", "Hf -1.33 2.01 -3.85"]}, "run_times": ["the ground state of a slab in VASP, in PBEsol and then r²SCAN and then HSE06, with its answer to a field (118 atoms): 2,742 s on 16 vCPUs (Intel Xeon).", "a core hole of a slab in VASP, in PBEsol and then r²SCAN and then HSE06, 3 runs (118 atoms): 1,425 to 1,794 s each on 16 vCPUs (AMD EPYC)."]}